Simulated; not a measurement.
{"material": "amorphous In₃₈Sn₃₆Al₁₈Hf₈ oxide", "nominal_atomic_percent": {"Al": 6.62, "Hf": 2.94, "In": 13.97, "O": 63.24, "Sn": 13.24}, "how_its_cells_were_made": "The learned potential PET-MAD-S 1.6 cooled 6 melts of about 99 atoms (starting temperature 3700 to 4100 K) at 80 to 91 K/ps, with its pressure corrected to DFT's, to 45% of their starting temperature, and then to 300 K in a few ps. VASP, in r²SCAN+rVV10 without spin, then relaxed each glass's atoms and volume at 0 K. Springs kept the hot anions from pairing. So fast a quench leaves more disorder than a real glass has, and the composition may really crystallise or unmix.", "cell": "Number 4 of 6. One cell's values scatter about the glass's.", "atoms_in_the_cell": {"Al": 7, "Hf": 3, "In": 13, "O": 62, "Sn": 13}, "structure": {"method": "A learned potential's quench, last relaxed in r²SCAN+rVV10 by our DFT code.", "cubic_cell_side_angstrom": 10.678, "positions_angstrom": {"Al": [[8.77, 3.56, 2.8], [8.31, 3.77, 8.42], [3.35, 9.12, 0.11], [0.09, 6.0, 3.14], [1.08, 10.54, 9.31], [7.81, 6.5, 2.46], [1.58, 8.23, 4.61]], "Hf": [[0.47, 7.74, 0.76], [5.37, 3.95, 8.95], [1.71, 0.16, 6.11]], "In": [[10.45, 3.43, 5.5], [7.32, 1.27, 4.48], [2.46, 4.92, 0.46], [6.17, 7.46, 5.11], [2.17, 2.72, 8.28], [5.49, 3.79, 2.63], [7.45, 2.0, 0.23], [6.98, 4.34, 5.46], [3.46, 8.46, 7.47], [8.58, 5.73, 10.57], [0.88, 5.84, 8.19], [7.13, 9.68, 2.24], [9.36, 8.86, 4.48]], "O": [[7.18, 2.6, 2.17], [0.06, 7.28, 4.31], [2.89, 9.16, 5.5], [3.91, 7.58, 0.84], [7.42, 0.12, 8.74], [3.16, 3.56, 4.59], [1.6, 9.19, 10.56], [10.54, 7.31, 7.19], [1.48, 6.32, 2.02], [5.42, 8.68, 6.65], [3.3, 0.85, 4.46], [9.85, 2.16, 2.22], [5.13, 5.63, 5.19], [0.94, 1.86, 4.94], [6.8, 3.7, 7.46], [3.97, 2.33, 2.17], [9.51, 6.5, 1.97], [9.11, 5.39, 8.56], [5.12, 5.85, 9.27], [5.77, 2.89, 4.52], [4.91, 8.13, 3.47], [0.66, 1.18, 7.78], [10.27, 9.01, 2.05], [6.91, 6.46, 0.93], [8.98, 2.35, 9.51], [5.86, 0.89, 6.12], [1.58, 0.59, 2.47], [9.25, 4.12, 1.0], [0.49, 9.67, 5.02], [2.52, 6.53, 4.54], [7.78, 6.14, 5.91], [8.48, 3.0, 4.56], [1.36, 6.38, 10.12], [7.36, 7.89, 8.77], [7.39, 4.97, 3.2], [0.87, 3.82, 9.55], [9.5, 7.71, 10.31], [4.08, 5.16, 1.97], [7.6, 7.93, 3.45], [9.36, 3.03, 7.18], [4.0, 10.37, 1.21], [8.66, 10.59, 3.47], [1.4, 4.31, 6.74], [5.54, 2.02, 10.11], [1.56, 3.36, 1.57], [2.59, 0.96, 9.65], [3.14, 1.36, 7.02], [5.83, 0.01, 3.42], [0.25, 0.87, 0.07], [2.84, 6.48, 7.4], [8.44, 0.47, 6.25], [10.32, 4.43, 3.67], [4.16, 3.75, 7.17], [8.01, 8.63, 6.13], [8.4, 0.1, 0.78], [4.36, 8.81, 9.36], [6.62, 9.02, 0.36], [9.94, 10.04, 8.87], [7.19, 4.09, 9.9], [2.37, 8.66, 2.96], [3.54, 3.53, 9.96], [1.84, 9.7, 7.86]], "Sn": [[8.34, 9.37, 9.93], [10.65, 2.83, 0.37], [3.9, 9.99, 3.32], [8.64, 7.09, 7.41], [2.13, 2.3, 3.29], [4.35, 2.17, 5.72], [3.46, 6.89, 2.75], [5.63, 7.44, 10.27], [9.34, 1.09, 7.91], [10.32, 0.27, 2.0], [6.8, 10.07, 7.0], [3.23, 5.19, 5.91], [3.81, 1.6, 0.34]]}}, "density": {"method": "The volume that VASP's r²SCAN+rVV10 gave after the learned potential's quench.", "known_error": "It was 4% from the measured density (root mean square) in 45 oxide glasses and dense films.", "g_per_cm3": 6.48}, "thermal_conductivity": {"method": "Calculated by the harmonic theory of Allen and Feldman, in r²SCAN+rVV10 without spin, by our plane-wave PAW DFT code. That relaxed the cell's atoms again at its volume, to 0.003 eV/Å, and found its force constants by perturbation theory, at 500 eV and Γ. They were interpolated to 4×4×4 wavevectors, with the long-ranged forces of the Born charges. A mode's diffusivity sums its couplings to the others by the heat flux, and we gave that sum's delta function a Gaussian's standard deviation of 1.2 meV, which is four spacings of the lower half of the modes. The modes have Bose–Einstein statistics, and the structure is frozen at every temperature. Anharmonicity, the long free paths of sound waves, any electrons' heat and a film's interfaces are left out.", "known_error": "It usually reads low, and it failed its check on films. For about 55 bulk oxide glasses at room temperature, it gave a median 0.8 of the measured value, and 0.65 to 1.1 for eight in ten. About a quarter of those were measured as diffusivities, which we multiplied by our own heat capacities. For 19 oxide and nitride films the median was 0.8 too, but that range was 0.5 to 1.6, and it predicted the changes between one laboratory's films no better than assuming none. In–Zn and In–Ga–Zn oxides read 0.45 to 0.75, and no oxide of Hf or Zr could be checked. Other temperatures are nearly unchecked, and the cold values can be much lower still, as Si₃N₄'s was at 100 K.", "at_300_k_w_per_m_k": 0.795, "along_x_y_and_z_at_300_k_w_per_m_k": [0.769, 0.849, 0.767], "by_temperature_w_per_m_k": {"100 K": 0.412, "150 K": 0.558, "200 K": 0.664, "250 K": 0.741, "300 K": 0.795, "400 K": 0.862, "500 K": 0.9, "600 K": 0.922}}, "dielectric_response": {"method": "Perturbation theory in r²SCAN+rVV10 by our DFT code, on a shifted 2×2×2 mesh, with the ions' part from the harmonic modes at Γ. One soft mode can dominate that part in a cell.", "known_error": "These weren't themselves checked against measurements. In 356 oxide cells both constants were a median 2% above those of a method in VASP, whose static constant erred by about 25% against measured oxides. That one was 1.6 to 1.8 times too high for five of nine films with much La or Zr, and only 0.4 to 0.6 of the four highest measured constants, those of Nb₂O₅, SrTa₂O₆, LaLuO₃ and a bismuth borate.", "electronic_dielectric_constant": 4.06, "static_dielectric_constant": 13.6, "mean_born_charges_e": {"Al": 2.93, "Hf": 4.86, "In": 3.34, "O": -2.11, "Sn": 4.01}}, "run_times": ["r²SCAN+rVV10 relaxation, perturbation theory with a field and Allen–Feldman sums in our DFT code (98 atoms): 561 s on 16 vCPUs (AMD EPYC)."]}